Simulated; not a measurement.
{"material": "amorphous La₀.₉Zr₀.₁O₁.₅₅ on GaN", "family": "amorphous insulators on GaN and silicon carbide", "design": {"channel": "GaN", "host": "La", "guest": "Zr", "share": 0.1, "nitrogen": 0}, "what": "one periodic stack of amorphous La₀.₉Zr₀.₁O₁.₅₅ and GaN(0001), with two interfaces", "formula": "Ga120La34Zr4H18N120O68", "method": "Quenched from the melt with the learned potential PET-MAD, and partly relaxed in r²SCAN with the channel's inner planes held. The barriers use this stack's line-up, HSE06 edges for the channel, and dielectric-dependent PBE0 edges for the vibrating glass. The channel is two mirrored halves, whose backs are capped with hydrogen and face each other across a gap.", "check_against_measurements": {"summary": "Barriers for holes were compared with 18 photoemission values from three groups, mostly of simple oxides on GaN. A change of insulator within one group's values was 0.63 eV off, against 1.03 eV for predicting no change, but among the metal oxides alone it was hardly better than predicting no change. Barriers for electrons failed the same check (1.6 eV off, no better than no change), and oxynitrides, the interface's own dipole and the other properties are unchecked.", "properties": {"barrier for holes": {"bar": "missed, with an error in a change of 0.63 eV, where 0.5 was allowed and predicting no change gives 1.03", "least_change_taken_as_resolved": "0.65 eV"}}, "failed": {"barrier for electrons": "an error in a change of 1.63 eV, against a bar of 0.50 and 1.60 for predicting no change"}}, "known_limit": "Against 12 measured cases on GaN and SiC, ten of this method's conduction edges were within about 0.8 eV, as often high as low. MgO's was about 3 eV too low, and that of an oxide of Al and Ti 1.5 eV too high. So a change in the barrier for electrons between insulators was no better than predicting none.", "caveats": ["By our own rule, a cell is partly crystallised if its cations' strongest Bragg peak is over half a perfect crystal's. Glassy ones have 0.15 to 0.4 of it, and some lie between.", "The hybrid's gaps of these glasses can miss those of real films by about 2 eV either way. Silica's is 9.9 eV against a measured 8.9 (Afanas'ev and Stesmans, 2000), and MgO's barriers on GaN are 2.3 eV for holes and 0.1 for electrons, against a measured 1.2 and 2.8 (Supardan and colleagues, 2019)."], "against_photoemission": "This very pair wasn't compared. In the check's La₂O₃ on GaN, the barrier for holes is 0.97 eV below one group's measured value. This design may miss by another amount.", "quench_ps": 13.8, "partly_crystallised": false, "strongest_bragg_peak_of_the_cations": 0.32, "barriers_ev": {"electrons": 1.428, "holes": 0.533}, "r2scan_gap_at_one_k_point_ev": 2.164, "largest_force_left_ev_angstrom": 0.188, "structure_from_learned_potential": {"lattice_angstrom": [[9.567, 5.524, 0.0], [-9.567, 5.524, 0.0], [0.0, 0.0, 47.599]], "sites_fractional": [["Ga", 0.997, 0.4982, 0.5913], ["Ga", 0.1719, 0.8335, 0.5943], ["Ga", 0.0073, 0.0032, 0.5818], ["Ga", 0.1529, 0.3207, 0.5904], ["Ga", 0.3343, 0.6627, 0.5909], ["Ga", 0.3386, 0.1661, 0.5896], ["Ga", 0.5012, 0.5015, 0.5913], ["Ga", 0.6763, 0.8447, 0.5904], ["Ga", 0.503, 0.996, 0.5926], ["Ga", 0.6678, 0.333, 0.5904], ["Ga", 0.8336, 0.669, 0.5911], ["Ga", 0.8359, 0.1641, 0.5767], ["N", 0.1661, 0.6656, 0.578], ["N", 0.3366, 0.9965, 0.5776], ["N", 0.1734, 0.1679, 0.5745], ["N", 0.3272, 0.4909, 0.5778], ["N", 0.5017, 0.8317, 0.5768], ["N", 0.5037, 0.3352, 0.5765], ["N", 0.6678, 0.6715, 0.5772], ["N", 0.841, 0.9998, 0.5723], ["N", 0.6663, 0.1637, 0.576], ["N", 0.8332, 0.5017, 0.5768], ["N", 0.0051, 0.8334, 0.5774], ["N", 0.9998, 0.3363, 0.5741], ["Ga", 0.1672, 0.6672, 0.5363], ["Ga", 0.3331, 0.9985, 0.5361], ["Ga", 0.1697, 0.169, 0.5337], ["Ga", 0.3334, 0.4995, 0.536], ["Ga", 0.4997, 0.8331, 0.5357], ["Ga", 0.5004, 0.3343, 0.5354], ["Ga", 0.6665, 0.6668, 0.5358], ["Ga", 0.8326, 0.9964, 0.5316], ["Ga", 0.6619, 0.1662, 0.534], ["Ga", 0.8334, 0.5001, 0.5356], ["Ga", 0.0011, 0.8305, 0.5349], ["Ga", 0.0042, 0.3381, 0.5332], ["N", 0.0, 0.5, 0.5214], ["N", 0.1667, 0.8333, 0.5214], ["N", 0.0, 0.0, 0.5214], ["N", 0.1667, 0.3333, 0.5214], ["N", 0.3333, 0.6667, 0.5214], ["N", 0.3333, 0.1667, 0.5214], ["N", 0.5, 0.5, 0.5214], ["N", 0.6667, 0.8333, 0.5214], ["N", 0.5, 0.0, 0.5214], ["N", 0.6667, 0.3333, 0.5214], ["N", 0.8333, 0.6667, 0.5214], ["N", 0.8333, 0.1667, 0.5214], ["Ga", 0.0, 0.5, 0.4803], ["Ga", 0.1667, 0.8333, 0.4803], ["Ga", 0.0, 0.0, 0.4803], ["Ga", 0.1667, 0.3333, 0.4803], ["Ga", 0.3333, 0.6667, 0.4803], ["Ga", 0.3333, 0.1667, 0.4803], ["Ga", 0.5, 0.5, 0.4803], ["Ga", 0.6667, 0.8333, 0.4803], ["Ga", 0.5, 0.0, 0.4803], ["Ga", 0.6667, 0.3333, 0.4803], ["Ga", 0.8333, 0.6667, 0.4803], ["Ga", 0.8333, 0.1667, 0.4803], ["N", 0.1667, 0.6667, 0.4669], ["N", 0.3333, 1.0, 0.4669], ["N", 0.1667, 0.1667, 0.4669], ["N", 0.3333, 0.5, 0.4669], ["N", 0.5, 0.8333, 0.4669], ["N", 0.5, 0.3333, 0.4669], ["N", 0.6667, 0.6667, 0.4669], ["N", 0.8333, 1.0, 0.4669], ["N", 0.6667, 0.1667, 0.4669], ["N", 0.8333, 0.5, 0.4669], ["N", 0.0, 0.8333, 0.4669], ["N", 1.0, 0.3333, 0.4669], ["Ga", 0.1667, 0.6667, 0.4258], ["Ga", 0.3333, 1.0, 0.4258], ["Ga", 0.1667, 0.1667, 0.4258], ["Ga", 0.3333, 0.5, 0.4258], ["Ga", 0.5, 0.8333, 0.4258], ["Ga", 0.5, 0.3333, 0.4258], ["Ga", 0.6667, 0.6667, 0.4258], ["Ga", 0.8333, 1.0, 0.4258], ["Ga", 0.6667, 0.1667, 0.4258], ["Ga", 0.8333, 0.5, 0.4258], ["Ga", 0.0, 0.8333, 0.4258], ["Ga", 1.0, 0.3333, 0.4258], ["N", 0.0, 0.5, 0.4123], ["N", 0.1667, 0.8333, 0.4123], ["N", 0.0, 0.0, 0.4123], ["N", 0.1667, 0.3333, 0.4123], ["N", 0.3333, 0.6667, 0.4123], ["N", 0.3333, 0.1667, 0.4123], ["N", 0.5, 0.5, 0.4123], ["N", 0.6667, 0.8333, 0.4123], ["N", 0.5, 0.0, 0.4123], ["N", 0.6667, 0.3333, 0.4123], ["N", 0.8333, 0.6667, 0.4123], ["N", 0.8333, 0.1667, 0.4123], ["Ga", 0.0, 0.5, 0.3712], ["Ga", 0.1667, 0.8333, 0.3712], ["Ga", 0.0, 0.0, 0.3712], ["Ga", 0.1667, 0.3333, 0.3712], ["Ga", 0.3333, 0.6667, 0.3712], ["Ga", 0.3333, 0.1667, 0.3712], ["Ga", 0.5, 0.5, 0.3712], ["Ga", 0.6667, 0.8333, 0.3712], ["Ga", 0.5, 0.0, 0.3712], ["Ga", 0.6667, 0.3333, 0.3712], ["Ga", 0.8333, 0.6667, 0.3712], ["Ga", 0.8333, 0.1667, 0.3712], ["N", 0.1667, 0.6667, 0.3578], ["N", 0.3333, 1.0, 0.3578], ["N", 0.1667, 0.1667, 0.3578], ["N", 0.3333, 0.5, 0.3578], ["N", 0.5, 0.8333, 0.3578], ["N", 0.5, 0.3333, 0.3578], ["N", 0.6667, 0.6667, 0.3578], ["N", 0.8333, 1.0, 0.3578], ["N", 0.6667, 0.1667, 0.3578], ["N", 0.8333, 0.5, 0.3578], ["N", 0.0, 0.8333, 0.3578], ["N", 1.0, 0.3333, 0.3578], ["H", 0.3333, 1.0, 0.3363], ["H", 0.1667, 0.1667, 0.3363], ["H", 0.3333, 0.5, 0.3363], ["H", 0.5, 0.8333, 0.3363], ["H", 0.6667, 0.6667, 0.3363], ["H", 0.6667, 0.1667, 0.3363], ["H", 0.8333, 0.5, 0.3363], ["H", 0.0, 0.8333, 0.3363], ["H", 1.0, 0.3333, 0.3363], ["Ga", 0.9892, 0.4952, 0.9993], ["Ga", 0.1661, 0.8297, 0.0084], ["Ga", 0.0031, 0.0013, 0.999], ["Ga", 0.1672, 0.3347, 0.999], ["Ga", 0.3312, 0.6601, 0.0001], ["Ga", 0.3367, 0.1741, 0.999], ["Ga", 0.5114, 0.5014, 0.9994], ["Ga", 0.6604, 0.8308, 0.0006], ["Ga", 0.4985, 0.9969, 0.9985], ["Ga", 0.6648, 0.3255, 0.0019], ["Ga", 0.8345, 0.6675, 0.9992], ["Ga", 0.8359, 0.1628, 0.0003], ["N", 0.1621, 0.66, 0.0136], ["N", 0.3333, 0.0013, 0.0121], ["N", 0.1671, 0.1677, 0.0129], ["N", 0.3382, 0.4964, 0.0126], ["N", 0.4933, 0.8309, 0.0136], ["N", 0.5017, 0.3318, 0.0142], ["N", 0.6705, 0.6699, 0.0137], ["N", 0.8341, 0.9957, 0.013], ["N", 0.6663, 0.1582, 0.0137], ["N", 0.8275, 0.499, 0.014], ["N", 0.0008, 0.8343, 0.0136], ["N", 0.9998, 0.3335, 0.0129], ["Ga", 0.1661, 0.6634, 0.0555], ["Ga", 0.336, 0.0029, 0.055], ["Ga", 0.1667, 0.1671, 0.0541], ["Ga", 0.3343, 0.4988, 0.054], ["Ga", 0.4993, 0.8333, 0.0545], ["Ga", 0.5003, 0.3338, 0.0548], ["Ga", 0.6669, 0.6668, 0.0545], ["Ga", 0.8334, 0.9994, 0.0543], ["Ga", 0.667, 0.1653, 0.0547], ["Ga", 0.8326, 0.5002, 0.0547], ["Ga", 0.9976, 0.8335, 0.0554], ["Ga", 0.0002, 0.3332, 0.0543], ["N", 0.0, 0.5, 0.068], ["N", 0.1667, 0.8333, 0.068], ["N", 0.0, 0.0, 0.068], ["N", 0.1667, 0.3333, 0.068], ["N", 0.3333, 0.6667, 0.068], ["N", 0.3333, 0.1667, 0.068], ["N", 0.5, 0.5, 0.068], ["N", 0.6667, 0.8333, 0.068], ["N", 0.5, 0.0, 0.068], ["N", 0.6667, 0.3333, 0.068], ["N", 0.8333, 0.6667, 0.068], ["N", 0.8333, 0.1667, 0.068], ["Ga", 0.0, 0.5, 0.1091], ["Ga", 0.1667, 0.8333, 0.1091], ["Ga", 0.0, 0.0, 0.1091], ["Ga", 0.1667, 0.3333, 0.1091], ["Ga", 0.3333, 0.6667, 0.1091], ["Ga", 0.3333, 0.1667, 0.1091], ["Ga", 0.5, 0.5, 0.1091], ["Ga", 0.6667, 0.8333, 0.1091], ["Ga", 0.5, 0.0, 0.1091], ["Ga", 0.6667, 0.3333, 0.1091], ["Ga", 0.8333, 0.6667, 0.1091], ["Ga", 0.8333, 0.1667, 0.1091], ["N", 0.1667, 0.6667, 0.1226], ["N", 0.3333, 1.0, 0.1226], ["N", 0.1667, 0.1667, 0.1226], ["N", 0.3333, 0.5, 0.1226], ["N", 0.5, 0.8333, 0.1226], ["N", 0.5, 0.3333, 0.1226], ["N", 0.6667, 0.6667, 0.1226], ["N", 0.8333, 1.0, 0.1226], ["N", 0.6667, 0.1667, 0.1226], ["N", 0.8333, 0.5, 0.1226], ["N", 0.0, 0.8333, 0.1226], ["N", 1.0, 0.3333, 0.1226], ["Ga", 0.1667, 0.6667, 0.1637], ["Ga", 0.3333, 1.0, 0.1637], ["Ga", 0.1667, 0.1667, 0.1637], ["Ga", 0.3333, 0.5, 0.1637], ["Ga", 0.5, 0.8333, 0.1637], ["Ga", 0.5, 0.3333, 0.1637], ["Ga", 0.6667, 0.6667, 0.1637], ["Ga", 0.8333, 1.0, 0.1637], ["Ga", 0.6667, 0.1667, 0.1637], ["Ga", 0.8333, 0.5, 0.1637], ["Ga", 0.0, 0.8333, 0.1637], ["Ga", 1.0, 0.3333, 0.1637], ["N", 0.0, 0.5, 0.1771], ["N", 0.1667, 0.8333, 0.1771], ["N", 0.0, 0.0, 0.1771], ["N", 0.1667, 0.3333, 0.1771], ["N", 0.3333, 0.6667, 0.1771], ["N", 0.3333, 0.1667, 0.1771], ["N", 0.5, 0.5, 0.1771], ["N", 0.6667, 0.8333, 0.1771], ["N", 0.5, 0.0, 0.1771], ["N", 0.6667, 0.3333, 0.1771], ["N", 0.8333, 0.6667, 0.1771], ["N", 0.8333, 0.1667, 0.1771], ["Ga", 0.0, 0.5, 0.2183], ["Ga", 0.1667, 0.8333, 0.2183], ["Ga", 0.0, 0.0, 0.2183], ["Ga", 0.1667, 0.3333, 0.2183], ["Ga", 0.3333, 0.6667, 0.2183], ["Ga", 0.3333, 0.1667, 0.2183], ["Ga", 0.5, 0.5, 0.2183], ["Ga", 0.6667, 0.8333, 0.2183], ["Ga", 0.5, 0.0, 0.2183], ["Ga", 0.6667, 0.3333, 0.2183], ["Ga", 0.8333, 0.6667, 0.2183], ["Ga", 0.8333, 0.1667, 0.2183], ["N", 0.1667, 0.6667, 0.2317], ["N", 0.3333, 1.0, 0.2317], ["N", 0.1667, 0.1667, 0.2317], ["N", 0.3333, 0.5, 0.2317], ["N", 0.5, 0.8333, 0.2317], ["N", 0.5, 0.3333, 0.2317], ["N", 0.6667, 0.6667, 0.2317], ["N", 0.8333, 1.0, 0.2317], ["N", 0.6667, 0.1667, 0.2317], ["N", 0.8333, 0.5, 0.2317], ["N", 0.0, 0.8333, 0.2317], ["N", 1.0, 0.3333, 0.2317], ["H", 0.3333, 1.0, 0.2531], ["H", 0.1667, 0.1667, 0.2531], ["H", 0.3333, 0.5, 0.2531], ["H", 0.5, 0.8333, 0.2531], ["H", 0.6667, 0.6667, 0.2531], ["H", 0.6667, 0.1667, 0.2531], ["H", 0.8333, 0.5, 0.2531], ["H", 0.0, 0.8333, 0.2531], ["H", 1.0, 0.3333, 0.2531], ["La", 0.6807, 0.1307, 0.7385], ["Zr", 0.5574, 0.3458, 0.7226], ["O", 0.3425, 0.5082, 0.8105], ["O", 0.7894, 0.9687, 0.8076], ["O", 0.6767, 0.7329, 0.8903], ["La", 0.3587, 0.7775, 0.7331], ["O", 0.241, 0.7964, 0.9192], ["O", 0.4916, 0.0001, 0.9585], ["O", 0.9272, 0.0078, 0.9039], ["La", 0.1562, 0.6225, 0.6588], ["O", 0.5472, 0.4318, 0.8971], ["O", 0.0002, 0.6573, 0.6859], ["O", 0.7224, 0.3653, 0.7457], ["Zr", 0.8818, 0.1814, 0.8144], ["La", 0.9404, 0.6418, 0.7335], ["O", 0.0807, 0.2443, 0.6252], ["O", 0.3629, 0.8418, 0.6838], ["O", 0.6326, 0.592, 0.8302], ["O", 0.9778, 0.303, 0.9122], ["O", 0.3429, 0.6602, 0.6295], ["O", 0.8396, 0.1452, 0.9606], ["O", 0.6772, 0.3156, 0.6291], ["O", 0.1703, 0.8296, 0.6335], ["La", 0.6842, 0.744, 0.7209], ["O", 0.113, 0.1767, 0.7341], ["O", 0.9544, 0.494, 0.9618], ["O", 0.9672, 0.5795, 0.8907], ["O", 0.8385, 0.6799, 0.6294], ["La", 0.1454, 0.5162, 0.7945], ["La", 0.2358, 0.0068, 0.9338], ["La", 0.3166, 0.2779, 0.7996], ["La", 0.178, 0.7842, 0.8709], ["O", 0.7281, 0.4141, 0.8503], ["La", 0.5064, 0.9981, 0.8114], ["O", 0.4868, 0.6692, 0.7526], ["La", 0.1102, 0.0941, 0.868], ["O", 0.3299, 0.5676, 0.9022], ["O", 0.4592, 0.6404, 0.6958], ["La", 0.9434, 0.0024, 0.7672], ["O", 0.5581, 0.505, 0.9616], ["La", 0.8701, 0.3354, 0.872], ["O", 0.5277, 0.0104, 0.6313], ["La", 0.2879, 0.4387, 0.7253], ["O", 0.2813, 0.0238, 0.884], ["O", 0.7965, 0.0047, 0.7334], ["La", 0.4507, 0.7909, 0.9292], ["O", 0.4744, 0.3223, 0.6825], ["La", 0.3747, 0.4071, 0.9313], ["O", 0.4866, 0.2068, 0.8143], ["La", 0.1128, 0.5362, 0.93], ["La", 0.7916, 0.6351, 0.8647], ["O", 0.7909, 0.1763, 0.6847], ["O", 0.735, 0.1886, 0.788], ["O", 0.0595, 0.2498, 0.7928], ["O", 0.0136, 0.0055, 0.9596], ["La", 0.792, 0.8237, 0.9349], ["La", 0.8114, 0.2073, 0.64], ["Zr", 0.6772, 0.141, 0.9389], ["La", 0.5061, 0.2456, 0.8665], ["O", 0.1564, 0.3328, 0.9596], ["O", 0.6841, 0.2662, 0.9075], ["La", 0.9664, 0.1112, 0.6962], ["La", 0.9854, 0.8397, 0.6652], ["O", 0.1796, 0.5467, 0.7462], ["O", 0.5231, 0.7969, 0.8404], ["O", 0.6647, 0.2918, 0.9639], ["O", 0.3187, 0.2862, 0.8501], ["O", 0.9431, 0.3895, 0.8236], ["O", 0.678, 0.1223, 0.8467], ["La", 0.7346, 0.4748, 0.9359], ["O", 0.016, 0.8363, 0.8499], ["O", 0.6312, 0.8238, 0.9625], ["O", 0.3077, 0.6371, 0.9623], ["O", 0.7988, 0.7523, 0.7691], ["O", 0.1499, 0.3566, 0.6858], ["O", 0.8567, 0.69, 0.9607], ["Zr", 0.0163, 0.1714, 0.9339], ["O", 0.1734, 0.0609, 0.6803], ["La", 0.681, 0.4915, 0.656], ["O", 0.9824, 0.4595, 0.6292], ["La", 0.5438, 0.8048, 0.6567], ["O", 0.4793, 0.1307, 0.7189], ["O", 0.9796, 0.8687, 0.7217], ["La", 0.0822, 0.8126, 0.7985], ["O", 0.7051, 0.5464, 0.7083], ["O", 0.1932, 0.1914, 0.9135], ["O", 0.7249, 0.9311, 0.6245], ["O", 0.4197, 0.3388, 0.7502], ["La", 0.4361, 0.558, 0.8582], ["La", 0.2218, 0.0369, 0.7304], ["O", 0.9595, 0.5846, 0.784], ["La", 0.5986, 0.7237, 0.7954], ["O", 0.5063, 0.4988, 0.6301], ["La", 0.7422, 0.3973, 0.7995], ["O", 0.3293, 0.1635, 0.6276], ["O", 0.5091, 0.9402, 0.7659], ["O", 0.7868, 0.8623, 0.6792], ["O", 0.9447, 0.16, 0.8536], ["O", 0.1787, 0.8198, 0.7505], ["La", 0.2877, 0.3216, 0.6526], ["O", 0.2404, 0.7801, 0.8222], ["La", 0.7208, 0.9483, 0.8668], ["La", 0.3885, 0.0525, 0.6619], ["O", 0.1701, 0.044, 0.7835], ["O", 0.3476, 0.1905, 0.9606], ["O", 0.6465, 0.9907, 0.9106]]}, "structure_after_r2scan": {"lattice_angstrom": [[9.567, 5.524, 0.0], [-9.567, 5.524, 0.0], [0.0, 0.0, 47.599]], "sites_fractional": [["Ga", 0.9964, 0.4972, 0.5913], ["Ga", 0.1656, 0.8357, 0.5942], ["Ga", 0.0099, 0.026, 0.5898], ["Ga", 0.1516, 0.3167, 0.5871], ["Ga", 0.3294, 0.6641, 0.5911], ["Ga", 0.3398, 0.1674, 0.5883], ["Ga", 0.495, 0.5007, 0.5909], ["Ga", 0.6746, 0.8466, 0.5903], ["Ga", 0.5004, 0.9965, 0.5918], ["Ga", 0.6679, 0.3383, 0.5905], ["Ga", 0.8324, 0.673, 0.5918], ["Ga", 0.8353, 0.1639, 0.5783], ["N", 0.1624, 0.6674, 0.5779], ["N", 0.3349, 0.9961, 0.577], ["N", 0.1785, 0.1693, 0.5728], ["N", 0.3233, 0.4929, 0.5773], ["N", 0.4988, 0.8314, 0.5767], ["N", 0.5046, 0.3385, 0.576], ["N", 0.6638, 0.6712, 0.5775], ["N", 0.8398, 0.0007, 0.5726], ["N", 0.6666, 0.1674, 0.5765], ["N", 0.8345, 0.5056, 0.577], ["N", 0.0016, 0.845, 0.5794], ["N", 0.9987, 0.3362, 0.5736], ["Ga", 0.1663, 0.6676, 0.5365], ["Ga", 0.3325, 0.9982, 0.536], ["Ga", 0.1681, 0.1663, 0.5334], ["Ga", 0.3326, 0.4996, 0.5358], ["Ga", 0.4994, 0.8329, 0.5358], ["Ga", 0.5004, 0.3344, 0.5353], ["Ga", 0.6664, 0.667, 0.5361], ["Ga", 0.8341, 0.9967, 0.5326], ["Ga", 0.6628, 0.1666, 0.5344], ["Ga", 0.8338, 0.5012, 0.5359], ["Ga", 0.001, 0.8351, 0.5368], ["Ga", 0.0028, 0.3372, 0.5331], ["N", 0.0, 0.5, 0.5214], ["N", 0.1667, 0.8333, 0.5214], ["N", 0.0, 0.0, 0.5214], ["N", 0.1667, 0.3333, 0.5214], ["N", 0.3333, 0.6667, 0.5214], ["N", 0.3333, 0.1667, 0.5214], ["N", 0.5, 0.5, 0.5214], ["N", 0.6667, 0.8333, 0.5214], ["N", 0.5, 0.0, 0.5214], ["N", 0.6667, 0.3333, 0.5214], ["N", 0.8333, 0.6667, 0.5214], ["N", 0.8333, 0.1667, 0.5214], ["Ga", 0.0, 0.5, 0.4803], ["Ga", 0.1667, 0.8333, 0.4803], ["Ga", 0.0, 0.0, 0.4803], ["Ga", 0.1667, 0.3333, 0.4803], ["Ga", 0.3333, 0.6667, 0.4803], ["Ga", 0.3333, 0.1667, 0.4803], ["Ga", 0.5, 0.5, 0.4803], ["Ga", 0.6667, 0.8333, 0.4803], ["Ga", 0.5, 0.0, 0.4803], ["Ga", 0.6667, 0.3333, 0.4803], ["Ga", 0.8333, 0.6667, 0.4803], ["Ga", 0.8333, 0.1667, 0.4803], ["N", 0.1667, 0.6667, 0.4669], ["N", 0.3333, 1.0, 0.4669], ["N", 0.1667, 0.1667, 0.4669], ["N", 0.3333, 0.5, 0.4669], ["N", 0.5, 0.8333, 0.4669], ["N", 0.5, 0.3333, 0.4669], ["N", 0.6667, 0.6667, 0.4669], ["N", 0.8333, 1.0, 0.4669], ["N", 0.6667, 0.1667, 0.4669], ["N", 0.8333, 0.5, 0.4669], ["N", 0.0, 0.8333, 0.4669], ["N", 1.0, 0.3333, 0.4669], ["Ga", 0.1667, 0.6667, 0.4258], ["Ga", 0.3333, 1.0, 0.4258], ["Ga", 0.1667, 0.1667, 0.4258], ["Ga", 0.3333, 0.5, 0.4258], ["Ga", 0.5, 0.8333, 0.4258], ["Ga", 0.5, 0.3333, 0.4258], ["Ga", 0.6667, 0.6667, 0.4258], ["Ga", 0.8333, 1.0, 0.4258], ["Ga", 0.6667, 0.1667, 0.4258], ["Ga", 0.8333, 0.5, 0.4258], ["Ga", 0.0, 0.8333, 0.4258], ["Ga", 1.0, 0.3333, 0.4258], ["N", 0.0, 0.5, 0.4123], ["N", 0.1667, 0.8333, 0.4123], ["N", 0.0, 0.0, 0.4123], ["N", 0.1667, 0.3333, 0.4123], ["N", 0.3333, 0.6667, 0.4123], ["N", 0.3333, 0.1667, 0.4123], ["N", 0.5, 0.5, 0.4123], ["N", 0.6667, 0.8333, 0.4123], ["N", 0.5, 0.0, 0.4123], ["N", 0.6667, 0.3333, 0.4123], ["N", 0.8333, 0.6667, 0.4123], ["N", 0.8333, 0.1667, 0.4123], ["Ga", 0.0, 0.5, 0.3712], ["Ga", 0.1667, 0.8333, 0.3712], ["Ga", 0.0, 0.0, 0.3712], ["Ga", 0.1667, 0.3333, 0.3712], ["Ga", 0.3333, 0.6667, 0.3712], ["Ga", 0.3333, 0.1667, 0.3712], ["Ga", 0.5, 0.5, 0.3712], ["Ga", 0.6667, 0.8333, 0.3712], ["Ga", 0.5, 0.0, 0.3712], ["Ga", 0.6667, 0.3333, 0.3712], ["Ga", 0.8333, 0.6667, 0.3712], ["Ga", 0.8333, 0.1667, 0.3712], ["N", 0.1667, 0.6667, 0.3578], ["N", 0.3333, 1.0, 0.3578], ["N", 0.1667, 0.1667, 0.3578], ["N", 0.3333, 0.5, 0.3578], ["N", 0.5, 0.8333, 0.3578], ["N", 0.5, 0.3333, 0.3578], ["N", 0.6667, 0.6667, 0.3578], ["N", 0.8333, 1.0, 0.3578], ["N", 0.6667, 0.1667, 0.3578], ["N", 0.8333, 0.5, 0.3578], ["N", 0.0, 0.8333, 0.3578], ["N", 1.0, 0.3333, 0.3578], ["H", 0.3333, 1.0, 0.3363], ["H", 0.1667, 0.1667, 0.3363], ["H", 0.3333, 0.5, 0.3363], ["H", 0.5, 0.8333, 0.3363], ["H", 0.6667, 0.6667, 0.3363], ["H", 0.6667, 0.1667, 0.3363], ["H", 0.8333, 0.5, 0.3363], ["H", 0.0, 0.8333, 0.3363], ["H", 1.0, 0.3333, 0.3363], ["Ga", 0.9897, 0.496, 0.9992], ["Ga", 0.1661, 0.83, 0.0079], ["Ga", 0.0028, 0.0021, 0.9987], ["Ga", 0.1666, 0.3353, 0.9988], ["Ga", 0.331, 0.6608, 0.9997], ["Ga", 0.3365, 0.1751, 0.9988], ["Ga", 0.5113, 0.502, 0.9991], ["Ga", 0.6596, 0.8308, 0.0004], ["Ga", 0.499, 0.9982, 0.9982], ["Ga", 0.6655, 0.3269, 0.0014], ["Ga", 0.8343, 0.6677, 0.9987], ["Ga", 0.8351, 0.1627, 0.0], ["N", 0.1624, 0.6608, 0.0137], ["N", 0.3335, 0.0021, 0.0122], ["N", 0.1669, 0.1685, 0.013], ["N", 0.3382, 0.4972, 0.0125], ["N", 0.4929, 0.8316, 0.0136], ["N", 0.5023, 0.3326, 0.0141], ["N", 0.6704, 0.6702, 0.0137], ["N", 0.8336, 0.9958, 0.0131], ["N", 0.6665, 0.1594, 0.0137], ["N", 0.8278, 0.4997, 0.014], ["N", 0.0008, 0.8348, 0.0135], ["N", 0.9991, 0.3335, 0.0129], ["Ga", 0.1661, 0.6635, 0.0552], ["Ga", 0.3361, 0.003, 0.0547], ["Ga", 0.1667, 0.1673, 0.0539], ["Ga", 0.3344, 0.4989, 0.0538], ["Ga", 0.4992, 0.8334, 0.0543], ["Ga", 0.5005, 0.334, 0.0545], ["Ga", 0.6669, 0.6668, 0.0543], ["Ga", 0.8333, 0.9993, 0.0541], ["Ga", 0.667, 0.1655, 0.0544], ["Ga", 0.8324, 0.5003, 0.0545], ["Ga", 0.9974, 0.8335, 0.0551], ["Ga", 0.0, 0.3332, 0.054], ["N", 0.0, 0.5, 0.068], ["N", 0.1667, 0.8333, 0.068], ["N", 0.0, 0.0, 0.068], ["N", 0.1667, 0.3333, 0.068], ["N", 0.3333, 0.6667, 0.068], ["N", 0.3333, 0.1667, 0.068], ["N", 0.5, 0.5, 0.068], ["N", 0.6667, 0.8333, 0.068], ["N", 0.5, 0.0, 0.068], ["N", 0.6667, 0.3333, 0.068], ["N", 0.8333, 0.6667, 0.068], ["N", 0.8333, 0.1667, 0.068], ["Ga", 0.0, 0.5, 0.1091], ["Ga", 0.1667, 0.8333, 0.1091], ["Ga", 0.0, 0.0, 0.1091], ["Ga", 0.1667, 0.3333, 0.1091], ["Ga", 0.3333, 0.6667, 0.1091], ["Ga", 0.3333, 0.1667, 0.1091], ["Ga", 0.5, 0.5, 0.1091], ["Ga", 0.6667, 0.8333, 0.1091], ["Ga", 0.5, 0.0, 0.1091], ["Ga", 0.6667, 0.3333, 0.1091], ["Ga", 0.8333, 0.6667, 0.1091], ["Ga", 0.8333, 0.1667, 0.1091], ["N", 0.1667, 0.6667, 0.1226], ["N", 0.3333, 1.0, 0.1226], ["N", 0.1667, 0.1667, 0.1226], ["N", 0.3333, 0.5, 0.1226], ["N", 0.5, 0.8333, 0.1226], ["N", 0.5, 0.3333, 0.1226], ["N", 0.6667, 0.6667, 0.1226], ["N", 0.8333, 1.0, 0.1226], ["N", 0.6667, 0.1667, 0.1226], ["N", 0.8333, 0.5, 0.1226], ["N", 0.0, 0.8333, 0.1226], ["N", 1.0, 0.3333, 0.1226], ["Ga", 0.1667, 0.6667, 0.1637], ["Ga", 0.3333, 1.0, 0.1637], ["Ga", 0.1667, 0.1667, 0.1637], ["Ga", 0.3333, 0.5, 0.1637], ["Ga", 0.5, 0.8333, 0.1637], ["Ga", 0.5, 0.3333, 0.1637], ["Ga", 0.6667, 0.6667, 0.1637], ["Ga", 0.8333, 1.0, 0.1637], ["Ga", 0.6667, 0.1667, 0.1637], ["Ga", 0.8333, 0.5, 0.1637], ["Ga", 0.0, 0.8333, 0.1637], ["Ga", 1.0, 0.3333, 0.1637], ["N", 0.0, 0.5, 0.1771], ["N", 0.1667, 0.8333, 0.1771], ["N", 0.0, 0.0, 0.1771], ["N", 0.1667, 0.3333, 0.1771], ["N", 0.3333, 0.6667, 0.1771], ["N", 0.3333, 0.1667, 0.1771], ["N", 0.5, 0.5, 0.1771], ["N", 0.6667, 0.8333, 0.1771], ["N", 0.5, 0.0, 0.1771], ["N", 0.6667, 0.3333, 0.1771], ["N", 0.8333, 0.6667, 0.1771], ["N", 0.8333, 0.1667, 0.1771], ["Ga", 0.0, 0.5, 0.2183], ["Ga", 0.1667, 0.8333, 0.2183], ["Ga", 0.0, 0.0, 0.2183], ["Ga", 0.1667, 0.3333, 0.2183], ["Ga", 0.3333, 0.6667, 0.2183], ["Ga", 0.3333, 0.1667, 0.2183], ["Ga", 0.5, 0.5, 0.2183], ["Ga", 0.6667, 0.8333, 0.2183], ["Ga", 0.5, 0.0, 0.2183], ["Ga", 0.6667, 0.3333, 0.2183], ["Ga", 0.8333, 0.6667, 0.2183], ["Ga", 0.8333, 0.1667, 0.2183], ["N", 0.1667, 0.6667, 0.2317], ["N", 0.3333, 1.0, 0.2317], ["N", 0.1667, 0.1667, 0.2317], ["N", 0.3333, 0.5, 0.2317], ["N", 0.5, 0.8333, 0.2317], ["N", 0.5, 0.3333, 0.2317], ["N", 0.6667, 0.6667, 0.2317], ["N", 0.8333, 1.0, 0.2317], ["N", 0.6667, 0.1667, 0.2317], ["N", 0.8333, 0.5, 0.2317], ["N", 0.0, 0.8333, 0.2317], ["N", 1.0, 0.3333, 0.2317], ["H", 0.3333, 1.0, 0.2531], ["H", 0.1667, 0.1667, 0.2531], ["H", 0.3333, 0.5, 0.2531], ["H", 0.5, 0.8333, 0.2531], ["H", 0.6667, 0.6667, 0.2531], ["H", 0.6667, 0.1667, 0.2531], ["H", 0.8333, 0.5, 0.2531], ["H", 0.0, 0.8333, 0.2531], ["H", 1.0, 0.3333, 0.2531], ["La", 0.6666, 0.1314, 0.7377], ["Zr", 0.541, 0.347, 0.7233], ["O", 0.3274, 0.5055, 0.8107], ["O", 0.7771, 0.9669, 0.8076], ["O", 0.676, 0.7343, 0.8908], ["La", 0.3455, 0.7717, 0.7323], ["O", 0.2388, 0.8011, 0.9193], ["O", 0.4948, 0.0032, 0.9586], ["O", 0.9261, 0.0101, 0.9043], ["La", 0.1449, 0.5883, 0.6618], ["O", 0.5431, 0.4332, 0.8977], ["O", 0.0003, 0.6459, 0.6869], ["O", 0.7055, 0.3669, 0.7469], ["Zr", 0.8712, 0.1793, 0.8143], ["La", 0.9312, 0.6327, 0.7336], ["O", 0.0478, 0.1783, 0.6175], ["O", 0.352, 0.8375, 0.6837], ["O", 0.6225, 0.5896, 0.8299], ["O", 0.9656, 0.3011, 0.9133], ["O", 0.331, 0.6605, 0.6295], ["O", 0.8364, 0.1411, 0.9609], ["O", 0.6705, 0.324, 0.6294], ["O", 0.161, 0.833, 0.6332], ["La", 0.669, 0.7372, 0.7213], ["O", 0.0935, 0.1706, 0.7305], ["O", 0.9574, 0.4992, 0.9621], ["O", 0.9638, 0.5818, 0.8905], ["O", 0.8186, 0.6668, 0.6301], ["La", 0.1309, 0.5025, 0.7913], ["La", 0.2331, 0.0103, 0.9333], ["La", 0.3101, 0.2775, 0.7991], ["La", 0.1783, 0.7921, 0.8701], ["O", 0.7239, 0.4157, 0.8504], ["La", 0.4995, 0.0, 0.8105], ["O", 0.4656, 0.6598, 0.7532], ["La", 0.1053, 0.0962, 0.8678], ["O", 0.3241, 0.5706, 0.9022], ["O", 0.4386, 0.643, 0.696], ["La", 0.9298, 0.0017, 0.7662], ["O", 0.5553, 0.5052, 0.9615], ["La", 0.8657, 0.3364, 0.8715], ["O", 0.5191, 0.0123, 0.6305], ["La", 0.2722, 0.4304, 0.7221], ["O", 0.2791, 0.0281, 0.8841], ["O", 0.7773, 0.9952, 0.7323], ["La", 0.448, 0.7929, 0.9291], ["O", 0.4324, 0.3417, 0.6868], ["La", 0.3706, 0.4119, 0.9311], ["O", 0.4812, 0.2109, 0.8139], ["La", 0.1085, 0.5412, 0.9289], ["La", 0.7871, 0.6374, 0.8639], ["O", 0.7618, 0.159, 0.6852], ["O", 0.7299, 0.189, 0.7869], ["O", 0.0455, 0.2462, 0.7913], ["O", 0.013, 0.0071, 0.9597], ["La", 0.7891, 0.826, 0.9346], ["La", 0.7792, 0.1952, 0.6406], ["Zr", 0.6787, 0.1439, 0.9382], ["La", 0.5, 0.2484, 0.8661], ["O", 0.154, 0.333, 0.9598], ["O", 0.6782, 0.2662, 0.9071], ["La", 0.9354, 0.088, 0.6944], ["La", 0.9707, 0.818, 0.6658], ["O", 0.157, 0.5382, 0.7428], ["O", 0.513, 0.7947, 0.8415], ["O", 0.6687, 0.295, 0.9636], ["O", 0.3119, 0.287, 0.8501], ["O", 0.9383, 0.389, 0.8231], ["O", 0.6777, 0.1267, 0.8457], ["La", 0.7289, 0.4748, 0.9347], ["O", 0.0132, 0.8407, 0.8503], ["O", 0.6264, 0.8212, 0.9627], ["O", 0.3041, 0.6379, 0.9622], ["O", 0.7816, 0.7517, 0.7679], ["O", 0.132, 0.3646, 0.6806], ["O", 0.8537, 0.6904, 0.9605], ["Zr", 0.0136, 0.1731, 0.9339], ["O", 0.1542, 0.0546, 0.6772], ["La", 0.6445, 0.4863, 0.6564], ["O", 0.9846, 0.4425, 0.6282], ["La", 0.5305, 0.8032, 0.657], ["O", 0.4696, 0.1396, 0.7164], ["O", 0.964, 0.8631, 0.7194], ["La", 0.0836, 0.8197, 0.7975], ["O", 0.694, 0.5418, 0.707], ["O", 0.1908, 0.1978, 0.9133], ["O", 0.7146, 0.9359, 0.6243], ["O", 0.4018, 0.3374, 0.7505], ["La", 0.4248, 0.5552, 0.8576], ["La", 0.2079, 0.0362, 0.7288], ["O", 0.9544, 0.5882, 0.7843], ["La", 0.5861, 0.721, 0.795], ["O", 0.4766, 0.488, 0.6295], ["La", 0.7348, 0.3961, 0.7997], ["O", 0.333, 0.1656, 0.6263], ["O", 0.4955, 0.9432, 0.7643], ["O", 0.7637, 0.8471, 0.6782], ["O", 0.9397, 0.1596, 0.8533], ["O", 0.1655, 0.821, 0.7496], ["La", 0.257, 0.2921, 0.6516], ["O", 0.2518, 0.8129, 0.8227], ["La", 0.7139, 0.9466, 0.866], ["La", 0.3587, 0.0252, 0.6598], ["O", 0.1585, 0.0474, 0.7816], ["O", 0.3469, 0.1924, 0.9607], ["O", 0.6438, 0.9912, 0.9105]]}, "definitions": "The barrier for holes is the channel's valence edge less the insulator's, and that for electrons is the insulator's conduction edge less the channel's. By our own rule, the glass's valence edge passes over one filled level for every 20 anions, which in oxides usually puts it 0.2 to 0.7 eV under the highest, and with nitrogen can put it further. Its conduction edge passes over up to as many empty levels that are spread over fewer than ten atoms.", "run_times": ["r²SCAN and HSE06 on the channel's crystal (4 atoms): 11 s on 16 vCPUs (Intel Xeon).", "melt, quench and vibrations of the glass with PET-MAD, 6 runs (92 atoms): 1,346 to 2,226 s each on 4 vCPUs (AMD EPYC).", "r²SCAN relaxation of the glass in the DFT code, 6 runs (92 atoms): 296 to 988 s each on 16 vCPUs (AMD EPYC, Intel Xeon).", "levels of the glass in the DFT code, once with HSE06 and twice with dielectric-dependent PBE0, 6 runs (92 atoms): 270 to 587 s each on 16 vCPUs (AMD EPYC, Intel Xeon).", "melt and quench of the insulator on the channel with PET-MAD, 10 runs (274 atoms): 1,052 to 1,967 s each on 16 vCPUs (AMD EPYC).", "r²SCAN relaxation of the stack in the DFT code, 10 runs (364 atoms): 692 to 1,546 s each on 16 vCPUs (AMD EPYC, Intel Xeon)."]}